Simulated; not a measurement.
{"formula": "SnB2S4", "space_group": "Cccm", "property": "relaxed structure and formation energy", "method": {"name": "r²SCAN", "program": "dft", "known_error": "On compounds other than oxides and halides in our tests, it missed measured formation enthalpies by 0.06 eV per atom and volumes by 1.6% on average. Its competing phases and elements may have used any of our builds. Put on one zero, their energies agreed within 0.13 meV per atom in nine of ten, but about one magnetic run in fifty ended in another state."}, "notes": ["The values with spin–orbit coupling rest on a further run, with no atom moved. All the others leave it out.", "The hull is built from a list of measured and predicted phases of these elements, in the same method. Most of those were relaxed by a learned potential and then loosely by DFT, which in a few left the potential's cell as it was.", "A label such as S1 counts that element's sites, in the structure's order.", "The gap in r²SCAN is typically 20 to 30% too narrow, by our tests."], "caution": "Some of these results are doubtful; see the notes after them.", "values": {"formation_energy_eV_per_atom": -0.449, "energy_above_hull_meV_per_atom": 47, "cohesive_energy_eV_per_atom": 4.37, "band_gap_eV": 1.89, "gap_is_direct": false, "least_direct_gap_eV": 2.01, "density_g_per_cm3": 3.4, "volume_Å3_per_atom": 18.72, "magnetic_order": "none", "formation_energy_with_spin_orbit_eV_per_atom": -0.445, "band_gap_with_spin_orbit_eV": 1.85, "least_direct_gap_with_spin_orbit_eV": 1.97, "dimensions_of_bonding": 3, "is_polar": false, "nearest_neighbours_Å": {"B–S": 1.92, "Sn–S": 3.02}, "neighbours": {"Sn": "8 S (4 at 3.02 and 4 at 3.03 Å)", "B": "4 S (1 at 1.92, 2 at 1.93 and 1 at 1.94 Å)", "S1": "2 B at 1.93 Å (84° apart) and 2 Sn at 3.03 Å", "S2": "2 B at 1.92 and 1.94 Å (84° apart) and 2 Sn at 3.02 Å"}, "lowest_mixture_of_other_formulas": [{"formula": "B2S3", "space_group": "Cm", "share_of_atoms": 0.714, "formation_energy_eV_per_atom": -0.5, "structure_is_from": "our own calculations"}, {"formula": "SnS", "space_group": "Pnma", "share_of_atoms": 0.286, "formation_energy_eV_per_atom": -0.488, "structure_is_from": "the Materials Project"}], "energy_above_that_mixture_meV_per_atom": 47}, "structure": {"cell": {"a": 5.167, "b": 10.068, "c": 10.076}, "sites": [["Sn", "4a", 0, 0, 0.25], ["B", "8l", 0.0004, 0.2542, 0], ["S", "8k", 0.25, 0.25, 0.1428], ["S", "8l", 0.2439, 0.8923, 0]], "relaxed_in": "r²SCAN", "before_relaxation": {"source": "a calculated one, made by putting other elements into a structure from the Materials Project or the Crystallography Open Database and relaxing it with the learned potential PET-OMat", "space_group": "Cccm", "cell": {"a": 5.174, "b": 10.158, "c": 10.193}, "sites": [["Sn", "4a", 0, 0, 0.25], ["B", "8l", 0.0003, 0.2541, 0], ["S", "8k", 0.25, 0.25, 0.141], ["S", "8l", 0.2429, 0.8914, 0]]}}, "notes_on_the_results": {"notes": ["A learned potential took the relaxation's first steps, and DFT finished it. Its relaxation looked for no distortion of lower symmetry, except any that an order of spins or orbitals brings. A separate calculation of its harmonic phonons, in the same method, gave an imaginary mode. That may mean that the crystal would distort at 0 K. These values are for the structure as given.", "Through its 8 S, Sn shares edges with 2 Sn and 4 B, and corners with 4 Sn and 8 B. Through its 4 S, B shares edges with 2 Sn and 2 B, and corners with 4 Sn.", "The formation energy is relative to grey Sn, α-rhombohedral B and orthorhombic S₈.", "Another structure of this formula, one built by analogy with a form of SrB₂S₄, in space group P2_1/c, lies 27 meV per atom below the crystal. That structure has a formation energy of −0.477 eV per atom and 18.8 Å³ per atom, and is listed with 28 atoms in its primitive cell. On its own mesh of k-points, that structure's gap is 2.0 eV in r²SCAN.", "No moments survive from a start with parallel spins.", "The band gap is indirect, from a point near k = (0.39, 0.17, 0) to a point near k = (0.23, 1, 0). The least direct gap lies at a point near k = (0.39, 0.33, 0). Here k is in the reciprocal axes of the conventional cell."]}, "run_times": {"relaxation_and_ground_state": ["The learned potential PET-MAD, first guess at the structure, which DFT may not use (14 atoms): 12 s on 4 vCPUs (AMD EPYC).", "r²SCAN single point, 2 runs (14 atoms): 5 s (24 k-points) and 7 s (48 k-points, spin-polarised) on 4 vCPUs (AMD EPYC).", "r²SCAN relaxation, 2 runs (14 atoms): 6 s (48 k-points, 5 steps) and 8 s (144 k-points, 2 steps) on 4 vCPUs (AMD EPYC).", "r²SCAN single point with band energies, 3 runs (14 atoms, 48 k-points): from 6 s (bands at 11 k-points) to 9 s (bands at 51 k-points) on 4 vCPUs (AMD EPYC), summing to 22 s.", "r²SCAN+SOC single point with band energies (14 atoms, 24 k-points, bands at 10 k-points): 7 s on 16 vCPUs (AMD EPYC).", "Together these used 5.9 vCPU-minutes."]}}